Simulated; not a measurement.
{"formula": "YbCuSi", "space_group": "P6_3/mmc", "property": "plasma frequency and Fermi velocity", "method": {"name": "r²SCAN", "program": "The DFT code and BoltzTraP2 26.3.1", "known_error": "In our tests on 28 metals, its plasma frequencies missed the measured ones by 13% in the median and were mostly too high, most of all in the magnets Fe and FeSn, at 1.7 and 2.6 times the measured."}, "notes": ["BoltzTraP2 interpolated the bands from 3366 irreducible k-points. The sums over the Fermi surface are at 300 K, without spin–orbit coupling. The plasma frequency is Drude's, unscreened. All electrons are taken to have one mean free path λ, which isn't calculated. Correlations that make electrons heavier are left out.", "These are the figures of the magnetic order that is given, and can change much with that order.", "The remaining notes are on the crystal's structure and ground state.", "r²SCAN binds trivalent Yb too weakly, by about 0.6 eV for each Yb atom beyond its usual error, and divalent YbCl₂ by 0.4, in our tests against measurement. It also puts Yb's filled 4f levels too high, which narrows the gap of a compound of divalent Yb or closes it."], "caution": "The crystal's structure or ground state is in some doubt; see the notes after the results.", "values": {"plasma_frequency_eV": 3.32, "rms_fermi_velocity_1e5_m_per_s": 2.01, "resistivity_times_mean_free_path_1e-16_ohm_m2": 16.5, "lowest_plasma_frequency_eV": 0.91, "highest_plasma_frequency_eV": 4.02, "resistivity_times_mean_free_path_along_best_axis_1e-16_ohm_m2": 12.0, "resistivity_times_mean_free_path_along_worst_axis_1e-16_ohm_m2": 67.9}, "structure": {"cell": {"a": 4.059, "c": 7.824}, "sites": [["Yb", "2a", 0, 0, 0], ["Cu", "2c", "1/3", "2/3", 0.25], ["Si", "2d", "1/3", "2/3", 0.75]], "relaxed_in": "r²SCAN", "starting_structure": "a measured one from the Crystallography Open Database"}, "ground_state": {"method": "r²SCAN", "program": "dft", "energy_above_hull_meV_per_atom": 0, "magnetic_order": "antiferromagnetic", "kind_of_order_is_decided_in_this_method": false}, "notes_on_the_results": {"notes": ["The plasma frequency is 4.02 eV in the ab plane and 0.91 along c, with a root mean square of 3.32. On their own k-mesh, these sums have 1.94 states per eV and atom at the Fermi level.", "The resistivity times λ is 12.0 × 10⁻¹⁶ Ω m² in the ab plane and 67.9 along c, with a harmonic mean of 16.5.", "The remaining notes are on the crystal's structure and ground state.", "Its volume ends 6% larger and its cell's c ends 9% longer than in the measured structure from which it began, which is beyond the usual error.", "Learned potentials relaxed some other structures of this formula and put them higher, and DFT didn't calculate them, so one may still be lower.", "The magnetic order is undecided, since the lowest states are too close to rank with confidence. DFT often gives a metal weak moments that the real one lacks, so this one's may not be real.", "Spin–orbit coupling takes the ground state's density of states at the Fermi level from 1.56 to 2.17 per eV per atom. So large a change may come from a sharp peak, and is then unreliable.", "Spin–orbit coupling takes the ground state's largest spin moment from 0.41 to 0.26 μB."]}, "run_times": {"this_property": ["r²SCAN single point with band energies, 24 runs (12 atoms, 576 k-points, spin-polarised): from 70 s (bands at 38 k-points) to 3.4 min (bands at 320 k-points) on 16 vCPUs (AMD EPYC), summing to 58 min.", "BoltzTraP2, band interpolation and Boltzmann transport, 5 runs (12 atoms, 26 bands): from 10 s (224 irreducible k-points) to 35 s (1,344 irreducible k-points) on 4 vCPUs, summing to 82 s.", "BoltzTraP2, band interpolation and Boltzmann transport (12 atoms, 26 bands, 3,366 irreducible k-points): 1.8 min on 32 vCPUs (AMD EPYC).", "Together these used 17 vCPU-hours."]}}